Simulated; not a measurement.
{"formula": "ZnS", "space_group": "P3m1", "property": "Bader charges", "method": {"name": "r²SCAN, with Bader's analysis of the density", "program": "our DFT code", "known_error": "In our tests on over 100 crystals, our DFT code's and VASP's mean charges of an element differed by 0.01 e in the median, and by about 0.3 e at most, in perchlorates, where our DFT code's match a calculation with all the electrons."}, "notes": ["A Bader charge is not an oxidation state: in a salt it's usually smaller, and in an alloy it also counts how the atoms share the space.", "Our own script averages the atoms' charges, and gives any maximum of the density on a bond between two like atoms of a non-metal or metalloid to those atoms.", "The remaining notes are on the crystal's structure and ground state.", "The gap in r²SCAN is typically 20 to 30% too narrow, by our tests."], "structure": {"cell": {"a": 3.811, "c": 56.03}, "sites": [["Zn", "1a", 0, 0, 0], ["Zn", "1a", 0, 0, 0.1112], ["Zn", "1a", 0, 0, 0.2778], ["Zn", "1a", 0, 0, 0.4445], ["Zn", "1a", 0, 0, 0.6111], ["Zn", "1a", 0, 0, 0.7777], ["Zn", "1b", "1/3", "2/3", 0.0556], ["Zn", "1b", "1/3", "2/3", 0.2223], ["Zn", "1b", "1/3", "2/3", 0.3889], ["Zn", "1b", "1/3", "2/3", 0.5556], ["Zn", "1b", "1/3", "2/3", 0.7222], ["Zn", "1b", "1/3", "2/3", 0.8889], ["Zn", "1c", "2/3", "1/3", 0.1667], ["Zn", "1c", "2/3", "1/3", 0.3334], ["Zn", "1c", "2/3", "1/3", 0.5], ["Zn", "1c", "2/3", "1/3", 0.6667], ["Zn", "1c", "2/3", "1/3", 0.8333], ["Zn", "1c", "2/3", "1/3", 0.9445], ["S", "1a", 0, 0, 0.0416], ["S", "1a", 0, 0, 0.1529], ["S", "1a", 0, 0, 0.3195], ["S", "1a", 0, 0, 0.4861], ["S", "1a", 0, 0, 0.6528], ["S", "1a", 0, 0, 0.8194], ["S", "1b", "1/3", "2/3", 0.0973], ["S", "1b", "1/3", "2/3", 0.2639], ["S", "1b", "1/3", "2/3", 0.4306], ["S", "1b", "1/3", "2/3", 0.5972], ["S", "1b", "1/3", "2/3", 0.7638], ["S", "1b", "1/3", "2/3", 0.9306], ["S", "1c", "2/3", "1/3", 0.2084], ["S", "1c", "2/3", "1/3", 0.375], ["S", "1c", "2/3", "1/3", 0.5417], ["S", "1c", "2/3", "1/3", 0.7083], ["S", "1c", "2/3", "1/3", 0.8749], ["S", "1c", "2/3", "1/3", 0.9861]], "relaxed_in": "r²SCAN", "starting_structure": "a calculated one from the Materials Project"}, "values": {"mean_charges_e": {"Zn": 0.96, "S": -0.96}, "mean_basin_volumes_Å3": {"Zn": 13.1, "S": 26.0}}, "ground_state": {"method": "r²SCAN", "program": "our DFT code", "energy_above_hull_meV_per_atom": 0, "magnetic_order": "none"}, "run_times": {"this_property": ["Our DFT code, r²SCAN single point with Bader charges (36 atoms, 100 k-points): 34 s on 16 vCPUs (AMD EPYC)."]}}